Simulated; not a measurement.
{"formula": "Zn3Al2", "space_group": "R-3m", "property": "Bader charges", "method": {"name": "r²SCAN, with Bader's analysis of the density", "program": "our DFT code", "known_error": "In our tests on over 100 crystals, our DFT code's and VASP's mean charges of an element differed by 0.01 e in the median, and by about 0.3 e at most, in perchlorates, where our DFT code's match a calculation with all the electrons."}, "notes": ["Sites are numbered by element in the order of the structure's list, and are given only where an element's atoms differ by 0.05 e or more.", "A Bader charge is not an oxidation state: in a salt it's usually smaller, and in an alloy it also counts how the atoms share the space.", "Our own script averages the atoms' charges, and gives any maximum of the density on a bond between two like atoms of a non-metal or metalloid to those atoms.", "Electrons between the atoms, as in an electride, count as an atom's unless the density has a maximum there."], "values": {"mean_charges_e": {"Zn": -0.12, "Al": 0.17}, "charges_of_unlike_sites_e": {"Zn1": 0.0, "Zn2": -0.17}, "mean_basin_volumes_Å3": {"Zn": 15.1, "Al": 14.9}}, "structure": {"cell": {"a": 2.776, "c": 33.824}, "sites": [["Zn", "3a", 0, 0, 0], ["Zn", "6c", 0, 0, 0.3981], ["Al", "6c", 0, 0, 0.2013]], "relaxed_in": "r²SCAN", "starting_structure": "a calculated one from the Alexandria database"}, "ground_state": {"method": "r²SCAN", "program": "our DFT code", "energy_above_hull_meV_per_atom": 26, "magnetic_order": "none"}, "run_times": {"this_property": ["Our DFT code, r²SCAN single point with Bader charges (5 atoms, 1,568 k-points): 13 s on 4 vCPUs (AMD EPYC)."]}}